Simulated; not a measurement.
{"formula": "Ca3Au3Sn", "space_group": "C2/m", "property": "plasma frequency and Fermi velocity", "method": {"name": "r²SCAN", "program": "The DFT code and BoltzTraP2 26.3.1", "known_error": "In our tests on 28 metals, its plasma frequencies missed the measured ones by 13% in the median and were mostly too high, most of all in the magnets Fe and FeSn, at 1.7 and 2.6 times the measured."}, "notes": ["BoltzTraP2 interpolated the bands from 1256 irreducible k-points. The sums over the Fermi surface are at 300 K, without spin–orbit coupling. The plasma frequency is Drude's, unscreened. All electrons are taken to have one mean free path λ, which isn't calculated. Correlations that make electrons heavier are left out."], "caution": "The crystal's structure or ground state is in some doubt; see the notes after the results.", "structure": {"cell": {"a": 11.366, "b": 4.392, "c": 15.009, "beta": 109.11}, "sites": [["Ca", "4i", 0.019, 0, 0.3836], ["Ca", "4i", 0.1105, 0, 0.9236], ["Ca", "4i", 0.2398, 0, 0.2243], ["Au", "4i", 0.3705, 0, 0.4573], ["Au", "4i", 0.3858, 0, 0.9245], ["Au", "4i", 0.486, 0, 0.7746], ["Sn", "4i", 0.2689, 0, 0.61]], "relaxed_in": "r²SCAN", "starting_structure": "a calculated one from the Alexandria database"}, "values": {"plasma_frequency_eV": 3.24, "rms_fermi_velocity_1e5_m_per_s": 4.78, "resistivity_times_mean_free_path_1e-16_ohm_m2": 24.5, "lowest_plasma_frequency_eV": 2.02, "highest_plasma_frequency_eV": 3.83, "resistivity_times_mean_free_path_along_best_axis_1e-16_ohm_m2": 16.5, "resistivity_times_mean_free_path_along_worst_axis_1e-16_ohm_m2": 55.4}, "ground_state": {"method": "r²SCAN", "program": "dft", "energy_above_hull_meV_per_atom": 76, "magnetic_order": "none"}, "notes_on_the_results": {"notes": ["The plasma frequency is 3.83 eV along b, 3.58 at 19° from the normal to the ab plane and 2.02 at 19° from a, with a root mean square of 3.24. On their own k-mesh, these sums have 0.44 states per eV and atom at the Fermi level.", "The resistivity times λ is 16.5 × 10⁻¹⁶ Ω m² along b, 22.9 at 16° from the normal to the ab plane and 55.4 at 16° from a, with a harmonic mean of 24.5.", "The remaining notes are on the crystal's structure and ground state.", "The crystal lies 76 meV per atom above another structure of this formula, one built by analogy with a form of Ca₃Au₃In, in space group Pnma."]}, "run_times": {"this_property": ["r²SCAN single point with band energies, 8 runs (14 atoms, 144 k-points): from 35 s (bands at 64 k-points) to 1.9 min (bands at 320 k-points) on 16 vCPUs, summing to 9.8 min.", "BoltzTraP2, band interpolation and Boltzmann transport, 4 runs (14 atoms, 9 bands): from 5 s (64 irreducible k-points) to 16 s (1,256 irreducible k-points) on 4 vCPUs (AMD EPYC), summing to 33 s.", "Together these used 2.6 vCPU-hours."]}}